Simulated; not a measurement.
{"formula": "RbHgSb", "space_group": "P6_3/mmc", "property": "relaxed structure and formation energy", "method": {"name": "r²SCAN+rVV10", "program": "our DFT code"}, "notes": ["A learned potential took the relaxation's first steps, and DFT finished it. No distortion of lower symmetry was looked for, except any that an order of spins or orbitals brings, so the crystal may be unstable against one.", "The values with spin–orbit coupling rest on a further run, with no atom moved. All the others leave it out. In our tests on six compounds, our DFT code and VASP differed by 0.01 eV per atom on average in the coupling's effect on the formation energy.", "The hull is built from a list of measured and predicted phases of these elements, in the same method. Most of those were relaxed by a learned potential and then loosely by DFT, which in a few left the potential's cell as it was.", "The formation energy is relative to bcc Rb, solid Hg and rhombohedral Sb.", "Our list of phases has no other structure of this formula, so none was compared.", "Its two gaps alone don't show whether spin–orbit coupling has inverted the bands."], "caution": "Some of these results are doubtful; see the notes after them.", "structure": {"cell": {"a": 4.839, "c": 10.67}, "sites": [["Rb", "2a", 0, 0, 0], ["Hg", "2c", "1/3", "2/3", 0.25], ["Sb", "2d", "1/3", "2/3", 0.75]], "relaxed_in": "r²SCAN+rVV10", "before_relaxation": {"source": "a calculated one, made by putting other elements into a structure from the Materials Project or the Crystallography Open Database and relaxing it with the learned potential PET-OMat", "space_group": "P6_3/mmc", "cell": {"a": 4.924, "c": 11.217}, "sites": [["Rb", "2a", 0, 0, 0], ["Hg", "2c", "1/3", "2/3", 0.25], ["Sb", "2d", "1/3", "2/3", 0.75]]}}, "values": {"formation_energy_eV_per_atom": -0.456, "energy_above_hull_meV_per_atom": 0, "cohesive_energy_eV_per_atom": 1.91, "band_gap_eV": 0.0, "states_at_fermi_level_per_eV_per_atom": 0.03, "unenhanced_sommerfeld_coefficient_mJ_per_K2_per_mol_of_atoms": 0.07, "density_g_per_cm3": 6.26, "volume_Å3_per_atom": 36.06, "magnetic_order": "none", "formation_energy_with_spin_orbit_eV_per_atom": -0.483, "band_gap_with_spin_orbit_eV": 0.23, "dimensions_of_bonding": 3, "is_polar": false, "nearest_neighbours_Å": {"Hg–Sb": 2.79, "Rb–Hg": 3.86}, "neighbours": {"Rb": "6 Hg at 3.86 Å and 6 Sb at 3.86 Å", "Hg": "3 Sb at 2.79 Å and 6 Rb at 3.86 Å", "Sb": "3 Hg at 2.79 Å and 6 Rb at 3.86 Å"}, "lowest_mixture_of_other_formulas": [{"formula": "RbSb", "space_group": "P2_1/c", "share_of_atoms": 0.545, "formation_energy_eV_per_atom": -0.569, "structure_is_from": "the Materials Project"}, {"formula": "RbHg11", "space_group": "Pm-3m", "share_of_atoms": 0.364, "formation_energy_eV_per_atom": -0.114, "structure_is_from": "the Materials Project"}, {"formula": "RbSb2", "space_group": "C2/m", "share_of_atoms": 0.091, "formation_energy_eV_per_atom": -0.4, "structure_is_from": "the Materials Project"}], "energy_above_that_mixture_meV_per_atom": -67}, "notes_on_the_results": {"notes": ["The states at the Fermi level are averaged over about 0.1 eV. Its bands overlap so little that this average may be what gives it most of them, so they and the Sommerfeld coefficient are only rough.", "The relaxed crystal is itself among the listed phases, one built by analogy with a form of KHgSb.", "No lower state came from starting with parallel spins.", "It has no gap, as the valence and conduction bands overlap, by at least 0.07 eV.", "Its bands, in r²SCAN+rVV10, touch or overlap only slightly, and that functional can close a real gap."], "on_the_method": {"known_error": "On compounds with a large volume per atom in our tests, it missed measured formation enthalpies by 0.06 eV per atom and volumes by 1.7% on average. Its competing phases and elements may have used any of our builds. Put on one zero, their energies agreed within 0.13 meV per atom in nine of ten, but about one magnetic run in fifty ended in another state."}}, "run_times": {"relaxation_and_ground_state": ["The learned potential PET-MAD, first guess at the structure, which DFT may not use (6 atoms): 11 s on 4 vCPUs (Intel Xeon).", "Our DFT code, r²SCAN+rVV10 single point, 3 runs (6 atoms): from 6 s (75 k-points, spin-polarised) to 23 s (256 k-points, spin-polarised, light settings) on 4 vCPUs, summing to 37 s.", "Our DFT code, r²SCAN+rVV10 single point (6 atoms, 256 k-points, spin-polarised, light settings): 9 s on 16 vCPUs (Intel Xeon).", "Our DFT code, r²SCAN+rVV10 relaxation, 2 runs (6 atoms): 11 s (256 k-points, 5 steps) and 15 s (500 k-points, 3 steps) on 4 vCPUs.", "Our DFT code, r²SCAN+rVV10 single point with band energies, 3 runs (6 atoms, 256 k-points): from 13 s (bands at 105 k-points) to 25 s (bands at 300 k-points) on 4 vCPUs (Intel Xeon), summing to 52 s.", "Our DFT code, r²SCAN+rVV10 single point with band energies (6 atoms, 256 k-points, bands at 14 k-points): 6 s on 16 vCPUs (AMD EPYC).", "Our DFT code, r²SCAN+rVV10 single point with density of states (6 atoms, 108 k-points, 864-point k-mesh for the density of states): 15 s on 4 vCPUs (Intel Xeon 6975P-C).", "Our DFT code, r²SCAN+rVV10+SOC single point with density of states (6 atoms, 108 k-points, 864-point k-mesh for the density of states): 20 s on 16 vCPUs (Intel Xeon).", "Our DFT code, r²SCAN+rVV10+SOC single point with band energies (6 atoms, 108 k-points, bands at 8 k-points): 20 s on 4 vCPUs (Intel Xeon 6975P-C).", "Our DFT code, r²SCAN+rVV10+SOC single point with band energies (6 atoms, 108 k-points, with a search for the band edges over many further k-points): 5 s on 16 vCPUs (AMD EPYC).", "Together these used 21 vCPU-minutes."]}}